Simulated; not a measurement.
{"property": "formation energy and charge levels of a defect in a 2D semiconductor or insulator", "host": "monolayer ZrS₂ (1T)", "formula": "ZrS2", "defect": "an adatom of Ag", "symbol": "Ag_ad", "series": ["Adatoms on monolayer ZrS₂, with what is put in changing", "Monolayers with Ag as an adatom, with the host changing"], "method": "Plane-wave PAW DFT in our DFT code, on a free-standing monolayer that repeats only in its plane, with no symmetry and no vibrations. r²SCAN+rVV10 made 76 rough relaxations in a cell of 36 sites at one k-point, from different sites, remade bonds, random moves and net spins, and from the lowest neutral shapes among 120 relaxations in a learned potential. The search had no starts from the learned potential PET-MAD. In 3,051 other cases its starts gave a neutral form over 0.1 eV (4% of a typical gap) below the other first starts' in 1.0%, and such a form of another defect in 2.4%. That test covered only neutral states. r²SCAN+rVV10 relaxed the lowest few at each charge in the main cell of 108 sites at Γ, and HSE06, which has no dispersion here, relaxed the lowest few of those, and each charge's shape at the next. r²SCAN+rVV10 also tried HSE06's lowest. rev-vdW-DF2 relaxed only r²SCAN+rVV10's lowest, or failing that HSE06's. Each of these three functionals has its own lattice, which is held. Forces were brought under 0.025 eV/Å. The charges from −2 to +2 were tried. The screened hybrid is a single point on HSE06's structure. It is r²SCAN with a share of exact exchange that follows the sheet's calculated screening, from 9% at short range to 100% at long range. Spin–orbit coupling is only in the values that name it, which are single points with any moment along the normal. Each listed charge's lowest state in the main cell was tested by our DFT code's search for lower electronic states. A charged cell is corrected to a lone defect by our own form of the dielectric-slab correction (after Komsa and others, Phys. Rev. X 4, 031044), with r²SCAN+rVV10's static polarisabilities and the far atoms' potentials.", "lab_check_and_known_error": "This kind missed its lab check for levels, sites and ionisation energies, and passed it for the type of doping. The levels were measured by tunnelling in Mo and W dichalcogenides on substrates, while these sheets are free, and are themselves uncertain by 0.1 to 0.35 eV. With spin–orbit shifts added, HSE06's one-electron levels missed 21 measured depths by 0.30 eV on average (14% of the gap, against a mark of 10%), mostly by being shallower, and ordered 87% of clearly different pairs rightly. Its charge transition levels missed 12 by 0.29 eV (15%), the screened hybrid's by 0.27 (14%), and both ordered only 55% rightly. HSE06 had the measured type of doping in 24 of 26 cases, and the site, shape or spin in 10 of 14, some of them measured on thicker crystals, and two hosts' ionisation energies missed by 3% on average. Before doubtful measurements were set aside those were 25 of 29, 10 of 15 and, for three hosts, 6%. No formation energy was checked against a measurement. In r²SCAN+rVV10, and mostly in Mo and W dichalcogenides, a cell about twice as large moved formation energies and levels by 0.02 eV on average (under 1% of the mean energy or gap), though a shallow carrier's can move by 0.2. In that functional VASP repeated 49 formation energies to 0.02 eV on average (0.7% of their mean size), and 99 levels to under 0.01 eV (0.3% of the gap). In 59 cases from across this kind, a search with three times the starts found an HSE06 state that was over 0.1 eV lower (4% of a typical gap) at 10 of 195 charges, by up to 0.85 eV, though at none in a Mo or W dichalcogenide.", "definitions": "A defect counts as named while its guests stay near their sites and no other atom leaves its own by most of a bond. Other defects of the same atoms, such as swaps, weren't searched in full. Charge transition levels are thermodynamic, between the lowest shapes and spins found at each charge, and include the weakly screened energy of charging a sheet in vacuum. Of the band gaps, only the screened hybrid's and G₀W₀'s have that energy too, so a level just beyond another method's edge (a negative depth) can be inside a free sheet's gap. The screened hybrid's depths can be a few tenths of an eV too large, as its gap is mostly wider than G₀W₀'s and lacks spin–orbit coupling. A substrate or a dielectric would narrow the gap, and make donors and acceptors shallower. A carrier spreads over the cell if its mean weight on the outer half of the atoms is over 60% of that on all. A charge that is only such a carrier isn't counted, and a method that doesn't hold a charge has no value for its levels. A defect that is positive at mid-gap acts as a donor, and one that is negative as an acceptor, while a neutral one may still be a deep trap. There two charges are given where a level lies within 0.1 eV, and a neutral defect's spread carrier counts as given up. The screening length is 2π times the in-plane polarisability. One-electron levels are Kohn–Sham eigenvalues above that method's valence band, aligned by the far atoms with no charge correction. They're among the ten bands on either side of the last filled one, less those that spread over the cell. Without spin or spin–orbit coupling each holds two electrons. HSE06's solid reservoirs have r²SCAN+rVV10's cells, which are scaled to its own minimum unless they hold layers, chains or molecules. In a limit that is rich in one of the host's elements, the monolayer sets the other's, and no further compound is considered. A method in which the monolayer is unstable against its elements has no such limits. Heights count from the bent sheet, and nearest atoms are in Å from the defect's middle, with z along the normal. Moments are Hirshfeld's. A small v is a vacancy.", "notes": ["Ag_ad(+1) is counted, in r²SCAN+rVV10 and the runs that start from it, with another shape. There: One Ag lies 1.21 Å beyond the sheet's outer plane of atoms, in line with a site of S on the sheet's far side along the normal, with 3 S at 2.50 Å and 3 Zr at 3.42 Å.", "Ag_ad(0) is counted, in r²SCAN+rVV10 and the runs that start from it, with another shape. There: One Ag lies 1.16 Å beyond the sheet's outer plane of atoms, in line with a site of S on the sheet's far side along the normal, with 3 S at 2.48 Å and 3 Zr at 3.37 Å.", "At the charge +2, r²SCAN+rVV10 didn't hold a further hole at the defect.", "At the charge -1, HSE06 didn't hold a further electron at the defect.", "At the charge -2, r²SCAN+rVV10 didn't hold a further electron at the defect."], "host_values": {"lattice_constants_Å": {"HSE06": [3.678], "r²SCAN+rVV10": [3.678], "rev-vdW-DF2": [3.664]}, "bonds_in_HSE06_Å": {"Zr–S": [2.56]}, "band_gap_eV": {"HSE06": 2.05, "screened hybrid": 2.86, "r²SCAN+rVV10": 1.54, "rev-vdW-DF2": 1.14, "r²SCAN+rVV10 with spin–orbit coupling": 1.49, "G₀W₀ from r²SCAN, on HSE06's structure": 2.77}, "valence_band_from_the_vacuum_eV": {"HSE06": -7.11, "screened hybrid": -7.51, "r²SCAN+rVV10": -6.8, "rev-vdW-DF2": -6.59, "r²SCAN+rVV10 with spin–orbit coupling": -6.76}, "static_screening_length_in_r²SCAN+rVV10_Å": 122.3, "carriers_trapped_by_the_perfect_sheet": {"about": "In the same cells and methods, the sheet with no defect was searched for a pair of holes or of electrons that traps itself, from joined atoms and broken bonds, and in HSE06 for a single carrier, from a few distortions. A positive depth means that they are lower trapped than in the band, and a negative one that the state is metastable. No barrier to trapping was calculated, and none of this was checked against a measurement.", "states": [{"carriers": "two holes", "structure_in_HSE06": "Of the host's atoms, these have drawn together: S–S from 3.68 to 2.08 Å. Of the host's atoms, these have drawn apart: S–Zr from 2.56 to 3.67 Å (×2). The sheet bends by 0.3 Å across the cell.", "transition": "(+2/0)", "above_the_valence_band_eV": {"HSE06": -0.04, "screened hybrid": 0.24, "r²SCAN+rVV10": -0.44}}]}, "formation_energy_eV_per_formula_unit": {"HSE06": -5.29, "r²SCAN+rVV10": -5.19, "rev-vdW-DF2": -4.7}}, "formation_energy_when_neutral_eV": {"caution": "Some of these results are doubtful; see the notes after them.", "from fcc Ag": {"HSE06": 1.2, "r²SCAN+rVV10": 1.4, "rev-vdW-DF2": 1.22}, "notes_on_the_results": {"caution": ["A carrier spreads over the cell, so this value depends on the cell's size. In r²SCAN+rVV10 it moves by +0.06 eV from Γ to the zone's boundary. At the charge 0, r²SCAN+rVV10 has another shape or spin than HSE06, and rev-vdW-DF2 starts from that."]}}, "energy_released_as_the_free_neutral_atom_joins_the_sheet_eV": {"HSE06": 1.18, "r²SCAN+rVV10": 1.76, "rev-vdW-DF2": 1.54}, "charge_with_the_Fermi_level_at_mid_gap": {"HSE06": "+1", "screened hybrid": "+1", "r²SCAN+rVV10": "+1", "rev-vdW-DF2": "+1"}, "charges_stable_within_the_gap": {"HSE06": [1, 0], "screened hybrid": [1, 0]}, "charge_transition_levels": [{"transition": "(+1/0)", "caution": "Some of these results are doubtful; see the notes after them.", "from_the_vacuum_eV": {"HSE06": -5.3, "screened hybrid": -5.3, "r²SCAN+rVV10": -5.47, "rev-vdW-DF2": -5.65, "r²SCAN+rVV10 with spin–orbit coupling": -5.47}, "above_the_valence_band_eV": {"HSE06": 1.81, "screened hybrid": 2.21, "r²SCAN+rVV10": 1.33, "rev-vdW-DF2": 0.94, "r²SCAN+rVV10 with spin–orbit coupling": 1.29}, "below_the_conduction_band_eV": {"HSE06": 0.24, "screened hybrid": 0.65, "r²SCAN+rVV10": 0.21, "rev-vdW-DF2": 0.2, "r²SCAN+rVV10 with spin–orbit coupling": 0.21}, "notes_on_the_results": {"caution": ["A carrier spreads over the cell, so this is a shallow, band-like level whose depth is mostly set by the cell's size, above all in the screened hybrid. In r²SCAN+rVV10 it moves by +0.05 eV from Γ to the zone's boundary. At the charge +1, r²SCAN+rVV10 has another shape or spin than HSE06, and rev-vdW-DF2 starts from that. At the charge 0, r²SCAN+rVV10 has another shape or spin than HSE06, and rev-vdW-DF2 starts from that."]}}], "agreement_of_the_methods": "HSE06, r²SCAN+rVV10 and rev-vdW-DF2 agree on the sign of the formation energy from the elements, and span 0.20 eV, or 14% of the largest. HSE06, screened hybrid, r²SCAN+rVV10 and rev-vdW-DF2 agree on its charge at mid-gap. From the vacuum, the 4 functionals' (+1/0) levels span 0.35 eV, or 17% of HSE06's gap.", "states": [{"charge": 1, "method": "HSE06", "net_spin_μB": 0, "structure": "One Ag lies 1.54 Å beyond the sheet's outer plane of atoms, in line with a site of Zr along the normal, with 3 S at 2.60 Å and 1 Zr at 3.16 Å.", "Bader_charges_e": ["Ag +0.57"], "one_electron_levels_in_the_gap_eV": {"HSE06": [], "r²SCAN+rVV10 with spin–orbit coupling": []}, "charge_correction_eV": 0.55, "nearest_atoms": ["Ag 0.00 0.00 2.88", "S 1.82 -1.05 1.34", "S -1.82 -1.05 1.34", "S 0.00 2.10 1.34", "Zr 0.00 0.00 -0.28"], "next_states_found": [{"higher_by_eV": {"HSE06": 0.03}, "net_spin_μB": 0, "structure": "One Ag lies 1.44 Å beyond the sheet's outer plane of atoms, in line with a site of S on the sheet's far side along the normal, with 3 S at 2.58 Å and 3 Zr at 3.63 Å."}]}, {"charge": 0, "method": "HSE06", "net_spin_μB": 1, "structure": "One Ag lies 1.51 Å beyond the sheet's outer plane of atoms, in line with a site of Zr along the normal, with 3 S at 2.59 Å and 1 Zr at 3.12 Å.", "Bader_charges_e": ["Ag +0.55"], "electrons_spread_over_the_cell": 1, "one_electron_levels_in_the_gap_eV": {"HSE06": [], "r²SCAN+rVV10 with spin–orbit coupling": []}, "nearest_atoms": ["Ag 0.00 0.00 2.86", "S 1.82 -1.06 1.36", "S -0.01 2.11 1.36", "S -1.83 -1.05 1.36", "Zr -0.01 0.00 -0.26"], "next_states_found": [{"higher_by_eV": {"HSE06": 0.03}, "net_spin_μB": 1, "structure": "One Ag lies 1.37 Å beyond the sheet's outer plane of atoms, in line with a site of S on the sheet's far side along the normal, with 3 S at 2.55 Å and 3 Zr at 3.57 Å."}]}], "lowest_neutral_shapes_of_the_search": [{"method": "r²SCAN+rVV10, roughly, in the small cell", "above_the_lowest_eV": 0.0, "net_spin_μB": 1, "structure": "One Ag lies 1.10 Å beyond the sheet's outer plane of atoms, in line with a site of S on the sheet's far side along the normal, with 3 S at 2.47 Å and 3 Zr at 3.33 Å."}, {"method": "r²SCAN+rVV10, roughly, in the small cell", "above_the_lowest_eV": 0.03, "net_spin_μB": 1, "structure": "One Ag lies 1.43 Å beyond the sheet's outer plane of atoms, in line with a site of Zr along the normal, with 3 S at 2.54 Å and 1 Zr at 3.06 Å."}], "run_times": ["r²SCAN+rVV10 single point in our DFT code (36 atoms): 11 s on 4 vCPUs (AMD EPYC).", "r²SCAN+rVV10 rough relaxations of the search, up to eight in turn, in our DFT code, 15 runs (37 atoms): 30 to 2,781 s each on 4 vCPUs (AMD EPYC 9755).", "relaxations with a learned potential, and not DFT (37 atoms): 6 s on one shared H100.", "r²SCAN+rVV10 single point in our DFT code, 4 runs (108 to 109 atoms): 29 to 172 s each on 16 vCPUs (AMD EPYC, AMD EPYC 9755).", "r²SCAN+rVV10 relaxation in our DFT code, 14 runs (109 atoms): 64 to 404 s each on 16 vCPUs (AMD EPYC 9755, Intel Xeon 6975P-C).", "HSE06 single point in our DFT code (108 atoms): 15 s on one H200.", "HSE06 relaxation in our DFT code, 7 runs (109 atoms): 12 to 23 s each on one H100.", "HSE06 search for a lower electronic state in our DFT code, 4 runs (109 atoms): 34 to 49 s each on one H100.", "r²SCAN+rVV10 search for a lower electronic state in our DFT code, 4 runs (109 atoms): 333 to 444 s each on 16 vCPUs (AMD EPYC 9755).", "screened hybrid single point in our DFT code (108 atoms): 24 s on one H100.", "screened hybrid single point with a search for a lower electronic state in our DFT code, 2 runs (109 atoms): 36 to 138 s each on one H100.", "rev-vdW-DF2 single point in our DFT code (108 atoms): 21 s on 16 vCPUs (AMD EPYC).", "rev-vdW-DF2 relaxation with a search for a lower electronic state in our DFT code, 2 runs (109 atoms): 123 to 345 s each on 16 vCPUs (AMD EPYC 9755).", "r²SCAN+rVV10 spin–orbit single point in our DFT code (108 atoms): 16 s on one H200.", "r²SCAN+rVV10 spin–orbit single point with a search for a lower electronic state in our DFT code, 2 runs (109 atoms): 18 to 31 s each on one H100."]}